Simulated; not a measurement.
{"formula": "RbNa2MnI6", "space_group": "P1", "property": "relaxed structure and formation energy", "method": {"name": "r²SCAN+U+rVV10 (U = 1.7 eV on Mn)", "program": "dft", "known_error": "On oxides and halides with a U in our tests, it missed measured formation enthalpies by 0.03 eV per atom and volumes by 2% on average. Its competing phases and elements may have used any of our builds. Put on one zero, their energies agreed within 0.13 meV per atom in nine of ten, but about one magnetic run in fifty ended in another state."}, "notes": ["A learned potential took the relaxation's first steps, and DFT finished it. No distortion of lower symmetry was looked for, except any that an order of spins or orbitals brings, so the crystal may be unstable against one.", "The values with spin–orbit coupling rest on a further run, with no atom moved and the spins started along c. All the others leave it out.", "The hull is built from a list of measured and predicted phases of these elements, in the same method. Most of those were relaxed by a learned potential and then loosely by DFT, which in a few left the potential's cell as it was.", "The energies of the metals with a U, and of O₂, F₂ and Cl₂, each have a shift that is fitted to measured formation enthalpies.", "A label such as Na1 counts that element's sites, in the structure's order.", "The formation energy is relative to bcc Rb, bcc Na, Mn's fitted energy and solid I₂.", "Our list of phases has no other structure of this formula, so none was compared.", "r²SCAN+U+rVV10 can choose the wrong magnetic order, or give one to a crystal that really has none."], "caution": "Some of these results are doubtful; see the notes after them.", "structure": {"cell": {"a": 7.523, "b": 7.757, "c": 7.79, "alpha": 68.86, "beta": 68.56, "gamma": 74.14}, "sites": [["Rb", "1a", 0, 0, 0], ["Na", "1a", 0.2367, 0.1904, 0.3341], ["Na", "1a", 0.6201, 0.6582, 0.9399], ["Mn", "1a", 0.1597, 0.6098, 0.621], ["I", "1a", 0.0242, 0.5047, 0.024], ["I", "1a", 0.3986, 0.8161, 0.6248], ["I", "1a", 0.4656, 0.4319, 0.3871], ["I", "1a", 0.4963, 0.05, 0.9951], ["I", "1a", 0.9095, 0.4147, 0.6179], ["I", "1a", 0.915, 0.9369, 0.5053]], "relaxed_in": "r²SCAN+U+rVV10 (U = 1.7 eV on Mn)", "before_relaxation": {"source": "a calculated one from the Alexandria database", "space_group": "P1", "cell": {"a": 7.713, "b": 7.968, "c": 7.987, "alpha": 71.39, "beta": 68.17, "gamma": 74.99}, "sites": [["Rb", "1a", 0, 0, 0], ["Na", "1a", 0.253, 0.1635, 0.3478], ["Na", "1a", 0.6274, 0.6597, 0.9365], ["Mn", "1a", 0.1634, 0.601, 0.6227], ["I", "1a", 0.03, 0.5069, 0.0057], ["I", "1a", 0.3959, 0.7932, 0.6336], ["I", "1a", 0.4563, 0.4411, 0.3786], ["I", "1a", 0.5012, 0.0379, 0.9999], ["I", "1a", 0.9304, 0.4065, 0.6177], ["I", "1a", 0.9373, 0.9098, 0.505]]}}, "values": {"formation_energy_eV_per_atom": -1.084, "energy_above_hull_meV_per_atom": 112, "band_gap_eV": 0.0, "states_at_fermi_level_per_eV_per_atom": 0.05, "unenhanced_sommerfeld_coefficient_mJ_per_K2_per_mol_of_atoms": 0.12, "density_g_per_cm3": 4.04, "volume_Å3_per_atom": 38.94, "magnetic_order": "ferromagnetic", "kind_of_order_is_decided_in_this_method": false, "net_moment_μB_per_formula_unit": 4.0, "formation_energy_with_spin_orbit_eV_per_atom": -1.075, "band_gap_with_spin_orbit_eV": 0.0, "states_at_fermi_level_with_spin_orbit_per_eV_per_atom": 0.12, "dimensions_of_bonding": 3, "is_polar": true, "nearest_neighbours_Å": {"Mn–I": 2.73, "Na–I": 3.02, "Rb–I": 3.61}, "neighbours": {"Rb": "8 I at 3.61 to 4.34 Å", "Na1": "6 I at 3.02 to 3.28 Å [NaI₆ octahedron, angles 75 to 106°]", "Na2": "6 I at 3.06 to 3.59 Å", "Mn": "5 I at 2.73 to 2.80 Å [MnI₅ trigonal bipyramid]", "I1": "1 Mn at 2.80 Å, 2 Na at 3.16 and 3.28 Å and 2 Rb at 3.74 and 4.04 Å", "I2 and I5": "1 Mn at 2.73 Å, 2 Na at 3.16 to 3.43 Å and 1 Rb at 3.61 to 3.72 Å", "I3": "1 Mn at 2.74 Å and 2 Na at 3.08 and 3.21 Å", "I4": "2 Na at 3.02 and 3.06 Å (132° apart) and 2 Rb at 3.72 and 3.84 Å", "I6": "1 Mn at 2.77 Å, 2 Na at 3.14 and 3.59 Å and 2 Rb at 3.62 and 4.34 Å"}, "shortest_distances_of_other_pairs_Å": {"Na–Mn": 3.91}, "lowest_mixture_of_other_formulas": [{"formula": "NaI", "space_group": "Fm-3m", "share_of_atoms": 0.4, "formation_energy_eV_per_atom": -1.472, "structure_is_from": "the Materials Project"}, {"formula": "MnI2", "space_group": "P-3m1", "share_of_atoms": 0.225, "formation_energy_eV_per_atom": -0.848, "structure_is_from": "the Materials Project"}, {"formula": "RbI3", "space_group": "Pnma", "share_of_atoms": 0.2, "formation_energy_eV_per_atom": -0.905, "structure_is_from": "the Materials Project"}, {"formula": "Rb2MnI4", "space_group": "P2_1", "share_of_atoms": 0.175, "formation_energy_eV_per_atom": -1.347, "structure_is_by_analogy": true}], "energy_above_that_mixture_meV_per_atom": 112}, "notes_on_the_results": {"notes": ["The states at the Fermi level are averaged over about 0.1 eV. Its bands overlap so little that this average may be what gives it most of them, so they and the Sommerfeld coefficient are only rough.", "Through its 6 I, Na1 shares edges with 2 Mn, and corners with 6 Na (Na–I–Na 97 to 171°) and 1 Mn. Through its 6 I, Na2 shares a face with 1 Mn, and corners with 6 Na (Na–I–Na 97 to 171°) and 2 Mn. Through its 5 I, Mn shares a face with 1 Na, edges with 2 Na, and corners with 3 Na. That count leaves out Rb.", "The magnetic order is undecided, since the lowest states are too close to rank with confidence.", "The gap depends on the order: in r²SCAN+U+rVV10 and on the same k-points, another state, with opposed spins and no net moment, has a gap of 0.24 eV.", "Occupations of the d shells' natural orbitals, out of 1 for each spin, with U = 1.7 eV on Mn: Mn, majority 1.00 × 4, 0.87 and minority 0.20, 0.09, 0.07, 0.04 × 2.", "The electrons with a U may settle in several states, and this is the lowest that a search found in this cell.", "Any gap is under 0.05 eV, as the valence and conduction bands touch or nearly do. They are at most 0.01 eV apart.", "With spin–orbit coupling it has no gap, as the valence and conduction bands, of both spins together, overlap by at least 0.11 eV.", "The crystal comes out as a metal with its U, which suits insulators: a U favours moments, and an order of charges or orbitals that would open a gap can be missed."]}, "run_times": {"relaxation_and_ground_state": ["The learned potential PET-OMat, first guess at the structure, which DFT may not use (10 atoms): 9 s on 4 vCPUs (Intel Xeon).", "r²SCAN+U+rVV10 single point, 15 runs (spin-polarised): from 12 s (10 atoms, 3×3×3 k-mesh) to 39 s (20 atoms, 32 k-points, light settings) on 16 vCPUs (Intel Xeon), summing to 6.5 min.", "r²SCAN+U+rVV10 single point, 2 runs (10 atoms, 12 k-points, spin-polarised, light settings): 14 to 20 s each on 4 vCPUs (Intel Xeon).", "r²SCAN+U+rVV10 search for the lowest filling of the orbitals, 2 runs (10 atoms, 8 k-points, spin-polarised, light settings): 33 to 41 s each on 4 vCPUs (Intel Xeon).", "r²SCAN+U+rVV10 relaxation, 6 runs (spin-polarised): from 32 s (10 atoms, 60 k-points, 2 steps) to 3.2 min (10 atoms, 252 k-points, 2 steps) on 16 vCPUs, summing to 9.6 min.", "r²SCAN+U+rVV10 single point with band energies, 4 runs (10 atoms, 252 k-points, spin-polarised): from 67 s (bands at 15 k-points) to 2.4 min (bands at 323 k-points) on 16 vCPUs (Intel Xeon), summing to 6.3 min.", "r²SCAN+U+rVV10 single point with density of states (10 atoms, 60 k-points, 480-point k-mesh for the density of states, spin-polarised): 3.4 min on 16 vCPUs (Intel Xeon).", "r²SCAN+U+rVV10+SOC single point with density of states (10 atoms, 60 k-points, 480-point k-mesh for the density of states): 5.4 min on 16 vCPUs (Intel Xeon).", "r²SCAN+U+rVV10+SOC single point with band energies (10 atoms, 60 k-points, bands at 17 k-points): 87 s on 16 vCPUs (Intel Xeon).", "Together these used 8.9 vCPU-hours."]}}